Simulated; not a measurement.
{"formula": "K2NbTe3O12", "space_group": "R-3m", "property": "magnetic ground state among collinear orders", "method": {"name": "r²SCAN", "program": "dft", "known_error": "On oxides and halides that come out as metals without a U in our tests, it told rightly whether a magnet has a net moment or is an antiferromagnet in 25 of 44, and gave moments to 32 of 38 that have no magnetic order. Its competing phases and elements may have used any of our builds. Put on one zero, their energies agreed within 0.13 meV per atom in nine of ten, but about one magnetic run in fifty ended in another state."}, "notes": ["The values leave out spin–orbit coupling."], "caution": "Some of these results are doubtful; see the notes after them.", "values": {"magnetic_order": "none", "kind_of_order_is_decided_in_this_method": true, "net_moment_μB_per_formula_unit": 0.0}, "structure": {"cell": {"a": 7.274, "c": 17.845}, "sites": [["K", "6c", 0, 0, 0.3726], ["Nb", "3a", 0, 0, 0], ["Te", "9d", 0.5, 0, 0.5], ["O", "18h", 0.1306, 0.8694, 0.9382], ["O", "18h", 0.1307, 0.8693, 0.1898]], "relaxed_in": "r²SCAN", "starting_structure": "a calculated one from the Alexandria database"}, "ground_state": {"method": "r²SCAN", "program": "dft", "energy_above_hull_meV_per_atom": 25}, "notes_on_the_results": {"notes": ["No lower state came from starting with parallel spins.", "The ground state's Fermi level lies about 1.0 eV above a gap of about 1.9 eV, with 1 electron between them for every 18 atoms.", "By the formula's charges, its Te has a partly filled s shell, so in the real crystal those ions may split into two valences and open a gap. In our tests BaBiO₃, SrBiO₃ and BiO₂ were metals with one Bi site, but had gaps in lower forms with two."]}}